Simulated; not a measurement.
{"formula": "Li4CuNBr2", "space_group": "Immm", "property": "refractive index and optical absorption", "method": {"name": "r²SCAN by independent particles, moved to HSE06's gap, without excitons, local fields, phonons or spin–orbit coupling", "program": "dft", "known_error": "In our tests on 54 crystals with direct gaps over 1.2 eV, it missed the refractive index measured below the gap by 3% on average, while Abbe numbers were about a quarter too high, and absorption near the edge was often only half the measured."}, "notes": ["The onsets share the error of HSE06's gap. In our tests on 80 compounds of Cu or Ag, HSE06 missed the measured gap by 0.35 eV on average, and was usually too narrow.", "Coordinates of k are in the reciprocal axes of the conventional cell.", "The remaining notes are on the crystal's structure and ground state.", "r²SCAN puts Cu's and Ag's filled d levels too high, so such a compound's gap is typically 0.6 to 1.1 eV too narrow, and can close."], "structure": {"cell": {"a": 3.676, "b": 6.277, "c": 11.928}, "sites": [["Li", "8l", 0, 0.2855, 0.3782], ["Cu", "2a", 0, 0, 0], ["N", "2b", 0, 0.5, 0.5], ["Br", "4j", 0.5, 0, 0.3204]], "relaxed_in": "r²SCAN", "starting_structure": "a calculated one, made by putting other elements into a structure from the Materials Project or the Crystallography Open Database and relaxing it with the learned potential PET-OMat"}, "values": {"refractive_index_at_long_wavelengths": 1.97, "electronic_permittivity": 3.87, "refractive_index_at_589_nm": 2.1, "refractive_index_at_589_nm_by_polarisation": {"along a": 2.42, "along b": 1.95, "along c": 1.91}, "birefringence_at_long_wavelengths": 0.302, "birefringence_at_589_nm": 0.517, "abbe_number": null, "onset_of_direct_absorption_at_1_per_μm_eV": 2.46, "onset_above_band_gap_eV": 0.03, "onset_of_direct_absorption_at_10_per_μm_eV": 3.41, "direct_absorption_at_589_nm_per_μm": 0, "efficiency_of_an_ideal_solar_cell_0.5_μm_thick_by_direct_absorption_percent": 13.2}, "ground_state": {"method": "r²SCAN", "program": "dft", "energy_above_hull_meV_per_atom": 20, "magnetic_order": "none"}, "notes_on_the_results": {"notes": ["Every transition is moved up by 0.94 eV, which makes the least direct gap 2.43 eV, as in HSE06. That is also its band gap.", "The transition across r²SCAN's least direct gap, at the zone-boundary point k = (0.5, 0, 0.5), is weak: its Kane energy 2|p|²/m is 0.87 eV, as a mean over polarisations (2.4 along a, 0.16 along b and 0.02 along c). That is summed over the 2 transitions within about 0.03 eV of the lowest. The first transition at that point whose mean Kane energy is 1 eV or more lies 1.61 eV higher.", "Some polarisation reaches 1 per μm at 2.45 eV, and at 3.66 eV all of them do, a spread of 1.21 eV. By axis, it is first reached at 2.45 eV along a, 3.66 eV along b and 3.49 eV along c.", "Up to 9 eV, the mean ε₂, smoothed by 0.1 eV, has peaks of 1.2 at 2.8 eV, 1.9 at 3.6 eV, 3.9 at 6.2 eV and 3.8 at 8.5 eV.", "The mean index rises by 0.2422 from 656 to 486 nm, for an Abbe number of 4.6, which doesn't count, since the crystal absorbs at or near those wavelengths.", "Sunlight (AM1.5G) offers 7.1 mA/cm² above the band gap of 2.43 eV, of which a film 500 nm thick on a mirror, with no reflection at its front, absorbs 6.7. With only the radiative loss of a perfect absorber with that gap, a film's efficiency would be 13.2%."]}, "run_times": {"this_property": ["HSE06 single point with band energies (8 atoms, 135 k-points, bands at 3 k-points): 13 s on 16 vCPUs (AMD EPYC).", "r²SCAN single point with independent-particle optics (8 atoms, 128 k-points, 54 bands, k·p interpolation between the k-points): 38 s on 4 vCPUs (Intel Xeon).", "r²SCAN single point with independent-particle optics (8 atoms, 128 k-points, 1 k-point for the optics, 12 empty bands): 19 s on 4 vCPUs (Intel Xeon).", "Together these used 7.3 vCPU-minutes."]}}